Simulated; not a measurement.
{"formula": "Cr2SiO4", "space_group": "Fddd", "property": "the elastic constants, and the bulk, shear and Young's moduli", "method": {"name": "small strains, starting from the crystal as relaxed in LAK", "program": "VASP 6.6.1", "run_in": "LAK", "as_run": ["VASP strained the relaxed crystal, in LAK."], "by_quantity": ["bulk modulus: LAK, Hill's mean"], "in_general": "The cell is strained slightly along each independent direction, its atoms are relaxed, and the elastic constants are read from the stresses, in the ground state's own method and magnetic order. The moduli are Hill's means for a dense polycrystal at 0 K. They say how a perfect crystal gives at first, and nothing of when it yields or breaks. Our DFT code, VASP or ABINIT gives the forces and stresses, and our own scripts fit the constants to them. Outside our DFT code they also relax the atoms, and they correct VASP's stress for its cutoff."}, "notes": ["VASP strained the relaxed crystal, in LAK."], "caution": "Some of these results are doubtful; see the notes after them.", "structure": {"origin_choice": 2, "cell": {"a": 5.724, "b": 9.814, "c": 11.193}, "sites": [["Cr", "16f", 0.125, 0.4873, 0.125], ["Si", "8a", 0.125, 0.125, 0.125], ["O", "32h", 0.0439, 0.2723, 0.4505]], "relaxed_in": "LAK", "starting_structure": "a measured one from the Crystallography Open Database"}, "values": {"bulk_modulus_in_GPa": 113, "shear_modulus_in_GPa": 68, "Young's_modulus_in_GPa": 170}, "notes_on_the_results": {"notes": ["Elastic constants in GPa (atoms relaxed under strains of about 1%, x along a and y in the plane of a and b): C₁₁ = 321, C₁₂ = 55.2, C₁₃ = 142, C₂₂ = 87.5, C₂₃ = 46.1, C₃₃ = 406, C₄₄ = 39.6, C₅₅ = 96.3, C₆₆ = 58.7.", "A polycrystal, by Hill's mean: bulk modulus 113 GPa, shear modulus 68.1 GPa, Young's modulus 170 GPa, Poisson's ratio 0.25. The crystal is so anisotropic that the mean is only a rough guide, since Reuss's and Voigt's bounds put the bulk modulus between 81.8 and 145 GPa."]}, "run_times": {"this_calculation": ["The learned potential PET-OMat, finite-difference Hessian to precondition DFT's relaxation, 7 runs (14 atoms): 14 to 15 s each on 4 vCPUs (AMD EPYC), summing to 1.7 min.", "VASP, LAK relaxation in a fixed cell for the elastic constants, 7 runs (14 atoms, 5×5×5 k-mesh, spin-polarised): from 6.6 min (2 steps) to 24 min (4 steps) on 16 vCPUs (AMD EPYC), summing to 2.2 h.", "Together these used 35 vCPU-hours."]}}